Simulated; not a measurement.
{"formula": "SnBi", "space_group": "Imm2", "property": "orbital make-up of the electronic states", "method": {"name": "r²SCAN+rVV10, with Löwdin's projections of the states", "program": "our DFT code", "known_error": "In our tests on 61 crystals, our DFT code and VASP agreed within 0.05 eV on a centre and 1 point on a share nine times in ten, but another choice of orbitals often changes a share by 10 to 60% of itself, and typically moves a centre by 0.1 eV, or by 0.3 for an early metal's d and 0.7 for a metal's p."}, "notes": ["Our DFT code projects the states on free atoms' orbitals, made orthogonal by Löwdin's method, and our own script averages over energy, so counts and shares are approximate.", "A shell's centre is the mean energy of the middle 80% of its filled states, over all its element's atoms, and its marks are the means around their 10% and 90% points. Its count includes its share of the bonds, so a formally empty shell has one too.", "Energies are from the Fermi level, and states are counted down to −17 eV. A shell may have gaps between its marks, so its centre is a mean and needn't be a level. Weight in a distant band can pull a mark far out, and the centre too.", "Densities of states are of both spins, and are converged to about 5%, except beside narrow peaks and in dips. Those at the Fermi level are averaged over about 0.1 eV, so beside a steep edge they take in its tail.", "The rest of the states lies in shells that aren't named, such as most elements' outer s, or in no orbital, as between the atoms.", "These states are calculated without spin–orbit coupling, which would split Bi 6p and Sn 5p."], "caution": "The crystal's structure or ground state is in some doubt; see the notes after the results.", "values": {"filled_shells": {"Sn 5s": {"electrons_per_atom": 1.7, "centre_eV": -6.74, "lower_mark_eV": -9.5, "upper_mark_eV": -2.1}, "Sn 5p": {"electrons_per_atom": 2.3, "centre_eV": -2.94, "lower_mark_eV": null, "upper_mark_eV": -0.6}, "Bi 6s": {"electrons_per_atom": 1.8, "centre_eV": -10.89, "lower_mark_eV": -12.4, "upper_mark_eV": -5.5}, "Bi 6p": {"electrons_per_atom": 3.1, "centre_eV": -2.88, "lower_mark_eV": -7.4, "upper_mark_eV": -0.6}}, "states_at_the_fermi_level_per_eV_per_atom": 0.53, "mean_states_per_eV_per_atom_in_ranges_from_the_fermi_level": {"−1.5 to 0 eV": 0.53, "−0.3 to 0 eV": 0.54, "0 to 0.3 eV": 0.44, "0 to 1.5 eV": 0.48}, "shares_at_the_fermi_level_percent": {"Bi 6p": 46, "Sn 5p": 37, "Sn 5s": 11, "Bi 6s": 4, "the rest": 3}, "states_at_the_fermi_level_per_eV_per_atom_of_its_element": {"Sn 5s": 0.11, "Sn 5p": 0.39, "Bi 6s": 0.044, "Bi 6p": 0.49}}, "structure": {"cell": {"a": 6.049, "b": 6.179, "c": 3.248}, "sites": [["Sn", "2a", 0, 0, 0], ["Bi", "2b", 0, 0.5, 0.2129]], "relaxed_in": "r²SCAN+rVV10", "starting_structure": "a calculated one from the Alexandria database"}, "ground_state": {"method": "r²SCAN+rVV10", "program": "our DFT code", "energy_above_hull_meV_per_atom": 93, "magnetic_order": "none"}, "notes_on_the_results": {"notes": ["Part of Sn 5p lies far down, among the s bands, which pull its lower mark down to −9.3 eV, so that isn't given as a value.", "Within 1.5 eV of the Fermi level the density of states, per eV and atom and averaged over about 0.1 eV, is highest (0.62) at the lower end of that range. Within 1.5 eV of the Fermi level it is lowest (0.42) at +0.25 eV.", "The remaining notes are on the crystal's structure and ground state.", "Another structure of this formula, one built by analogy in space group Fm-3m, lies 25 meV per atom below the crystal."]}, "run_times": {"this_property": ["Our DFT code, r²SCAN+rVV10 single point with density of states (2 atoms, 12×12×12 k-mesh, 23×23×23 k-mesh for the density of states): 21 s on 16 vCPUs (Intel Xeon)."]}}